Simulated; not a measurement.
{"formula": "W3B2", "space_group": "Immm", "property": "Bader charges", "method": {"name": "r²SCAN, with Bader's analysis of the density", "program": "our DFT code", "known_error": "In our tests on over 100 crystals, our DFT code's and VASP's mean charges of an element differed by 0.01 e in the median, and by about 0.3 e at most, in perchlorates, where our DFT code's match a calculation with all the electrons."}, "notes": ["Sites are numbered by element in the order of the structure's list, and are given only where an element's atoms differ by 0.05 e or more.", "A Bader charge is not an oxidation state: in a salt it's usually smaller, and in an alloy it also counts how the atoms share the space.", "Our own script averages the atoms' charges, and gives any maximum of the density on a bond between two like atoms of a non-metal or metalloid to those atoms.", "Electrons between the atoms, as in an electride, count as an atom's unless the density has a maximum there.", "The values leave out spin–orbit coupling."], "caution": "The crystal's structure or ground state is in some doubt; see the notes after the results.", "structure": {"cell": {"a": 3.122, "b": 4.92, "c": 7.585}, "sites": [["W", "2a", 0, 0, 0], ["W", "4j", 0.5, 0, 0.3009], ["B", "4h", 0, 0.1766, 0.5]], "relaxed_in": "r²SCAN", "starting_structure": "a calculated one from the Alexandria database"}, "values": {"mean_charges_e": {"W": 0.6, "B": -0.91}, "charges_of_unlike_sites_e": {"W1": 0.35, "W2": 0.73}, "mean_basin_volumes_Å3": {"W": 13.8, "B": 8.4}}, "ground_state": {"method": "r²SCAN", "program": "our DFT code", "energy_above_hull_meV_per_atom": 110, "magnetic_order": "none"}, "notes_on_the_results": {"notes": ["The remaining notes are on the crystal's structure and ground state.", "Another structure of this formula, one built by analogy with a form of Mo₃B₂, in space group P4/mbm, lies 76 meV per atom below the crystal."]}, "run_times": {"this_property": ["Our DFT code, r²SCAN single point with Bader charges (5 atoms, 1,536 k-points): 28 s on 4 vCPUs (AMD EPYC)."]}}